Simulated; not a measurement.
{"formula": "Ni2MnGe", "space_group": "P4/mmm", "property": "electric field gradients and quadrupole couplings", "method": {"name": "r²SCAN", "program": "our DFT code", "known_error": "In our tests on 74 crystals, none a known magnet or with a U, 83 quadrupole couplings lay typically 10% from the measured ones, but small ones can be far off, and in four salts with nearly degenerate d orbitals Fe's Mössbauer splittings were mostly 1.6 to 3 times too large."}, "notes": ["The gradients are for atoms at rest. Vzz is the tensor's principal value of largest size. A coupling is the size of eQVzz/h, for the isotope's tabulated quadrupole moment Q (Stone, IAEA, INDC(NDS)-0833, 2021).", "The gradient at Ni is less sure than the known error says. In our repeats of gradients over 0.3 × 10²¹ V/m² that passed our other checks, our DFT code's and VASP's sizes differed by over a quarter at 17 of 48 sites of Ni and 12 of 44 of Ir, against 4% of all others.", "The remaining notes are on the crystal's structure and ground state.", "r²SCAN can give a metal moments that are too large, or that the real one lacks, and can choose the wrong order."], "caution": "Some of these results are doubtful; see the notes after them.", "structure": {"cell": {"a": 3.769, "c": 3.408}, "sites": [["Ni", "2e", 0, 0.5, 0.5], ["Mn", "1a", 0, 0, 0], ["Ge", "1c", 0.5, 0.5, 0]], "relaxed_in": "r²SCAN", "starting_structure": "a calculated one from the Alexandria database"}, "values": {"sites": {"Ni": {"Vzz_1e21_V_per_m2": -5.17, "asymmetry": 0.09, "isotope": "61Ni", "quadrupole_coupling_size_MHz": 20.3, "highest_NQR_line_MHz": 10.1}, "Mn": {"Vzz_1e21_V_per_m2": -4.48, "asymmetry": 0.01, "Vzz_axis": "along c", "isotope": "55Mn", "quadrupole_coupling_size_MHz": 35.7, "highest_NQR_line_MHz": 10.7}, "Ge": {"Vzz_1e21_V_per_m2": 2.95, "asymmetry": 0.55, "isotope": "73Ge", "quadrupole_coupling_size_MHz": 14.0, "highest_NQR_line_MHz": 2.27}}}, "ground_state": {"method": "r²SCAN", "program": "our DFT code", "energy_above_hull_meV_per_atom": 50, "magnetic_order": "antiferromagnetic", "kind_of_order_is_decided_in_this_method": false}, "notes_on_the_results": {"notes": ["By Löwdin's projections, Mn's d orbitals hold 5.65 electrons, and dxy + dx²−y² − (dxz + dyz)/2 − dz² is −0.06, with z along the axis of Vzz. These counts move charge from anions to cations, so they compare only between sites with like neighbours, and to about 0.03 electron. A positive imbalance makes Vzz more positive, but uneven p orbitals, which aren't counted, often outweigh it.", "At Ni and Ge, a coarser mesh of k-points may change the gradient by up to a quarter, or by 0.04 × 10²¹ V/m² where it is small.", "The gradients are those of the magnetic state, whose order, uneven filling of the orbitals or slight distortion can give a site a gradient or an asymmetry that the structure's symmetry forbids. Where it makes a site's atoms differ, the largest is given. Vzz runs from −5.17 to −3.90 at Ni and from +2.70 to +2.95 at Ge. An NQR line leaves out the hyperfine field of that order, which would split it.", "The remaining notes are on the crystal's structure and ground state.", "Another structure of this formula, one from the Materials Project in space group Fm-3m, lies 26 meV per atom below the crystal.", "The magnetic order is undecided, since the lowest states are too close to rank with confidence."]}, "run_times": {"this_property": ["Our DFT code, r²SCAN single point with electric field gradients, 2 runs (16 atoms, spin-polarised): 48 s (440 k-points) and 76 s (936 k-points) on 16 vCPUs.", "Our DFT code, r²SCAN single point (16 atoms, 1,280 k-points, spin-polarised): 2.2 min on 16 vCPUs (Intel Xeon).", "Together these used 69 vCPU-minutes."]}}